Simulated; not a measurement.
{"material": "amorphous Lu₀.₆Y₀.₄O₁.₅ on GaN", "family": "amorphous insulators on GaN and silicon carbide", "design": {"channel": "GaN", "host": "Lu", "guest": "Y", "share": 0.4, "nitrogen": 0}, "what": "one cell of amorphous Lu₀.₆Y₀.₄O₁.₅", "formula": "Lu24Y16O60", "method": "Quenched from the melt with the learned potential PET-MAD, which also gave the vibrations, and relaxed with its cell in r²SCAN (our DFT code). The gap with vibrations is from one snapshot, so its difference from the gap at rest is noisy. A gap is at Γ. It passes over one filled level for every 20 anions, and up to as many empty ones that are spread over fewer than ten atoms. The optical permittivity is from r²SCAN in VASP.", "check_against_measurements": {"summary": "Barriers for holes were compared with 18 photoemission values from three groups, mostly of simple oxides on GaN. A change of insulator within one group's values was 0.63 eV off, against 1.03 eV for predicting no change, but among the metal oxides alone it was hardly better than predicting no change. Barriers for electrons failed the same check (1.6 eV off, no better than no change), and oxynitrides, the interface's own dipole and the other properties are unchecked.", "properties": {"barrier for holes": {"bar": "missed, with an error in a change of 0.63 eV, where 0.5 was allowed and predicting no change gives 1.03", "least_change_taken_as_resolved": "0.65 eV"}}, "failed": {"barrier for electrons": "an error in a change of 1.63 eV, against a bar of 0.50 and 1.60 for predicting no change"}}, "known_limit": "Against 12 measured cases on GaN and SiC, ten of this method's conduction edges were within about 0.8 eV, as often high as low. MgO's was about 3 eV too low, and that of an oxide of Al and Ti 1.5 eV too high. So a change in the barrier for electrons between insulators was no better than predicting none.", "caveats": ["By our own rule, a cell is partly crystallised if its cations' strongest Bragg peak is over half a perfect crystal's. Glassy ones have 0.15 to 0.4 of it, and some lie between.", "The hybrid's gaps of these glasses can miss those of real films by about 2 eV either way. Silica's is 9.9 eV against a measured 8.9 (Afanas'ev and Stesmans, 2000), and MgO's barriers on GaN are 2.3 eV for holes and 0.1 for electrons, against a measured 1.2 and 2.8 (Supardan and colleagues, 2019)."], "quench_ps": 14.4, "partly_crystallised": false, "density_g_cm3": 7.545, "optical_permittivity_zz": 3.747, "gap_ev": {"r2scan": 3.709, "hse06": 4.815, "dielectric_dependent_pbe0": 5.701, "dielectric_dependent_pbe0_with_vibrations": 5.705}, "cations": {"Lu": {"anions_around": 6.083, "median_bond_angstrom": 2.216}, "Y": {"anions_around": 6.312, "median_bond_angstrom": 2.309}}, "largest_force_left_ev_angstrom": 0.031, "structure_from_learned_potential": {"lattice_angstrom": [[11.305, 0.0, 0.0], [0.0, 11.305, 0.0], [0.0, 0.0, 11.305]], "sites_fractional": [["Y", 0.6084, 0.6118, 0.6581], ["Y", 0.8111, 0.5499, 0.8766], ["O", 0.437, 0.787, 0.3062], ["Lu", 0.3742, 0.0259, 0.0133], ["Lu", 0.9579, 0.3828, 0.3126], ["O", 0.926, 0.881, 0.4137], ["Y", 0.1282, 0.4654, 0.0888], ["Lu", 0.7051, 0.0459, 0.0597], ["O", 0.4969, 0.4956, 0.5208], ["O", 0.2326, 0.1015, 0.426], ["Y", 0.1056, 0.9101, 0.048], ["O", 0.7608, 0.0149, 0.6837], ["Y", 0.828, 0.7254, 0.4793], ["Lu", 0.7898, 0.8412, 0.7673], ["O", 0.219, 0.1377, 0.702], ["O", 0.6854, 0.0135, 0.3776], ["O", 0.0029, 0.8037, 0.1685], ["Y", 0.3182, 0.7625, 0.8066], ["O", 0.9721, 0.0383, 0.8969], ["O", 0.6839, 0.2883, 0.5048], ["Lu", 0.327, 0.0456, 0.581], ["Lu", 0.327, 0.4631, 0.3289], ["Y", 0.5649, 0.2961, 0.8488], ["O", 0.1458, 0.8241, 0.8782], ["O", 0.1638, 0.3568, 0.3908], ["O", 0.4648, 0.3219, 0.3491], ["O", 0.9906, 0.5479, 0.2178], ["O", 0.0137, 0.6666, 0.464], ["Lu", 0.8391, 0.1321, 0.8023], ["O", 0.4212, 0.9104, 0.868], ["Y", 0.6217, 0.987, 0.5571], ["O", 0.4254, 0.6699, 0.9709], ["Lu", 0.4607, 0.2701, 0.1523], ["O", 0.927, 0.2604, 0.6939], ["Lu", 0.5036, 0.3016, 0.5333], ["Lu", 0.0879, 0.6951, 0.2936], ["Y", 0.3526, 0.7556, 0.4954], ["Y", 0.0844, 0.5192, 0.5587], ["O", 0.4381, 0.931, 0.48], ["Lu", 0.5711, 0.8228, 0.9462], ["O", 0.1995, 0.0707, 0.9438], ["O", 0.5697, 0.3781, 0.0201], ["Y", 0.6224, 0.853, 0.2594], ["Lu", 0.8092, 0.3929, 0.6102], ["Lu", 0.733, 0.198, 0.3435], ["Lu", 0.3696, 0.7088, 0.1521], ["O", 0.9535, 0.7922, 0.6769], ["O", 0.2452, 0.8772, 0.6454], ["O", 0.8579, 0.1461, 0.1295], ["O", 0.4186, 0.353, 0.727], ["O", 0.6333, 0.1938, 0.1765], ["O", 0.1938, 0.6153, 0.7272], ["O", 0.29, 0.3611, 0.1715], ["O", 0.7868, 0.9045, 0.1651], ["O", 0.9038, 0.3085, 0.936], ["O", 0.4249, 0.6751, 0.6681], ["O", 0.7594, 0.5278, 0.0565], ["Lu", 0.1195, 0.9958, 0.7785], ["Lu", 0.0642, 0.8663, 0.5356], ["O", 0.768, 0.3807, 0.2761], ["O", 0.4937, 0.1299, 0.6118], ["Y", 0.0614, 0.2118, 0.5458], ["O", 0.0517, 0.3074, 0.1684], ["O", 0.7013, 0.1861, 0.9194], ["O", 0.6337, 0.7304, 0.0997], ["O", 0.7298, 0.688, 0.3148], ["Y", 0.6389, 0.5089, 0.3579], ["Y", 0.3203, 0.9599, 0.3035], ["O", 0.1697, 0.3756, 0.6733], ["O", 0.1522, 0.3195, 0.9411], ["O", 0.6649, 0.6854, 0.8306], ["O", 0.7396, 0.5522, 0.5232], ["O", 0.0917, 0.0597, 0.1776], ["O", 0.9341, 0.5252, 0.7135], ["O", 0.7116, 0.9351, 0.9079], ["O", 0.9569, 0.3934, 0.498], ["O", 0.6825, 0.4392, 0.7573], ["O", 0.488, 0.5455, 0.2214], ["Lu", 0.2816, 0.2489, 0.8308], ["Lu", 0.0302, 0.3855, 0.813], ["O", 0.9266, 0.181, 0.377], ["O", 0.6827, 0.7919, 0.6015], ["O", 0.1996, 0.8282, 0.3932], ["O", 0.2321, 0.6004, 0.2081], ["Lu", 0.3317, 0.5047, 0.6508], ["O", 0.0282, 0.5353, 0.9349], ["Lu", 0.037, 0.6841, 0.8134], ["Lu", 0.0272, 0.1819, 0.027], ["Y", 0.7614, 0.3197, 0.0764], ["Lu", 0.8338, 0.713, 0.1202], ["O", 0.3508, 0.117, 0.1903], ["O", 0.2799, 0.8741, 0.1225], ["O", 0.2648, 0.5726, 0.4818], ["O", 0.034, 0.0325, 0.6131], ["Lu", 0.5688, 0.5609, 0.0525], ["O", 0.5373, 0.9499, 0.0981], ["O", 0.4236, 0.1991, 0.9492], ["Y", 0.9244, 0.0031, 0.269], ["Lu", 0.1948, 0.2144, 0.2636], ["O", 0.8803, 0.7293, 0.9233]]}, "structure_after_r2scan": {"lattice_angstrom": [[11.474, 0.011, -0.026], [0.011, 11.381, 0.158], [-0.026, 0.158, 11.095]], "sites_fractional": [["Y", 0.6076, 0.6087, 0.6597], ["Y", 0.8178, 0.5422, 0.8834], ["O", 0.4379, 0.7837, 0.3089], ["Lu", 0.3752, 0.0269, 0.0098], ["Lu", 0.9551, 0.3784, 0.3133], ["O", 0.9269, 0.8798, 0.4125], ["Y", 0.1314, 0.4642, 0.0926], ["Lu", 0.7031, 0.0501, 0.0592], ["O", 0.4992, 0.4992, 0.5141], ["O", 0.2259, 0.0899, 0.4217], ["Y", 0.105, 0.914, 0.0465], ["O", 0.7601, 0.0041, 0.6778], ["Y", 0.833, 0.7242, 0.485], ["Lu", 0.7873, 0.8304, 0.768], ["O", 0.2124, 0.1459, 0.6895], ["O", 0.6802, 0.0117, 0.3801], ["O", 1.0, 0.8044, 0.1652], ["Y", 0.317, 0.7665, 0.8065], ["O", 0.9761, 0.0395, 0.9026], ["O", 0.6866, 0.2861, 0.513], ["Lu", 0.3268, 0.0478, 0.5789], ["Lu", 0.3332, 0.4608, 0.3296], ["Y", 0.5667, 0.2941, 0.8468], ["O", 0.1436, 0.825, 0.8765], ["O", 0.1655, 0.3489, 0.3984], ["O", 0.4606, 0.3148, 0.3513], ["O", 0.9992, 0.542, 0.2243], ["O", 0.0171, 0.6672, 0.4661], ["Lu", 0.839, 0.1159, 0.7947], ["O", 0.4221, 0.9152, 0.8606], ["Y", 0.6149, 0.9817, 0.5598], ["O", 0.4239, 0.6761, 0.9667], ["Lu", 0.46, 0.2688, 0.1511], ["O", 0.9291, 0.2569, 0.7023], ["Lu", 0.5078, 0.3038, 0.5355], ["Lu", 0.0893, 0.6933, 0.2905], ["Y", 0.3505, 0.7529, 0.4944], ["Y", 0.0895, 0.5137, 0.5534], ["O", 0.4337, 0.9294, 0.4799], ["Lu", 0.5695, 0.8287, 0.9437], ["O", 0.2079, 0.0722, 0.9336], ["O", 0.5703, 0.3804, 0.0173], ["Y", 0.621, 0.8542, 0.2621], ["Lu", 0.8105, 0.3936, 0.6144], ["Lu", 0.732, 0.1954, 0.3506], ["Lu", 0.3721, 0.708, 0.1515], ["O", 0.945, 0.7871, 0.67], ["O", 0.2422, 0.8853, 0.6462], ["O", 0.8532, 0.1503, 0.1314], ["O", 0.4223, 0.3522, 0.7231], ["O", 0.6314, 0.1939, 0.1786], ["O", 0.1946, 0.6283, 0.7151], ["O", 0.2916, 0.3612, 0.1719], ["O", 0.7842, 0.908, 0.1668], ["O", 0.8988, 0.3371, 0.9486], ["O", 0.4259, 0.675, 0.6707], ["O", 0.7562, 0.5337, 0.0653], ["Lu", 0.1219, 0.9991, 0.7767], ["Lu", 0.0645, 0.8652, 0.535], ["O", 0.7674, 0.3793, 0.2795], ["O", 0.4927, 0.1288, 0.61], ["Y", 0.0561, 0.2061, 0.5455], ["O", 0.0534, 0.3052, 0.1736], ["O", 0.7086, 0.1861, 0.9117], ["O", 0.6277, 0.7337, 0.1019], ["O", 0.7336, 0.6922, 0.3149], ["Y", 0.6445, 0.5169, 0.3528], ["Y", 0.319, 0.9571, 0.3018], ["O", 0.1781, 0.3869, 0.689], ["O", 0.1493, 0.3125, 0.9452], ["O", 0.6611, 0.6797, 0.8393], ["O", 0.7405, 0.5513, 0.5238], ["O", 0.0885, 0.0616, 0.174], ["O", 0.9355, 0.5242, 0.7132], ["O", 0.7161, 0.9338, 0.908], ["O", 0.9584, 0.3905, 0.501], ["O", 0.6852, 0.4409, 0.7612], ["O", 0.4891, 0.545, 0.2165], ["Lu", 0.2773, 0.2484, 0.8284], ["Lu", 0.0314, 0.3866, 0.8156], ["O", 0.9218, 0.1776, 0.3813], ["O", 0.6808, 0.7859, 0.6016], ["O", 0.1988, 0.8241, 0.3912], ["O", 0.2349, 0.601, 0.2068], ["Lu", 0.3328, 0.5074, 0.6536], ["O", 0.043, 0.5383, 0.9329], ["Lu", 0.0394, 0.6842, 0.8085], ["Lu", 0.0169, 0.1882, 0.0305], ["Y", 0.7556, 0.3247, 0.0809], ["Lu", 0.8275, 0.7226, 0.1179], ["O", 0.3504, 0.1162, 0.1883], ["O", 0.2806, 0.875, 0.119], ["O", 0.2673, 0.568, 0.4788], ["O", 0.0246, 0.029, 0.6157], ["Lu", 0.5704, 0.5658, 0.0402], ["O", 0.5386, 0.9535, 0.0956], ["O", 0.4254, 0.2018, 0.9486], ["Y", 0.9229, 0.0052, 0.2684], ["Lu", 0.1973, 0.2133, 0.2644], ["O", 0.8807, 0.7236, 0.9203]]}, "run_times": ["r²SCAN and HSE06 on the channel's crystal in our DFT code (4 atoms): 11 s on 16 vCPUs (Intel Xeon).", "melt, quench and vibrations of the glass with PET-MAD, 6 runs (100 atoms): 1,246 to 2,812 s each on 4 vCPUs (AMD EPYC).", "r²SCAN relaxation of the glass in our DFT code, 6 runs (100 atoms): 221 to 1,727 s each on 16 vCPUs (AMD EPYC, Intel Xeon).", "levels of the glass in our DFT code, once with HSE06 and twice with dielectric-dependent PBE0, 6 runs (100 atoms): 574 to 1,264 s each on 16 vCPUs (Intel Xeon).", "melt and quench of the insulator on the channel with PET-MAD, 10 runs (277 atoms): 1,015 to 1,578 s each on 16 vCPUs (AMD EPYC).", "r²SCAN relaxation of the stack in our DFT code, 10 runs (367 atoms): 372 to 1,141 s each on 16 vCPUs (Intel Xeon)."]}